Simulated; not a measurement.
{"formula": "Y4AlTe3", "space_group": "Cmmm", "property": "plasma frequency and Fermi velocity", "method": {"name": "r²SCAN+rVV10", "program": "The DFT code and BoltzTraP2 26.3.1", "known_error": "In our tests on 28 metals, its plasma frequencies missed the measured ones by 13% in the median and were mostly too high, most of all in the magnets Fe and FeSn, at 1.7 and 2.6 times the measured."}, "notes": ["BoltzTraP2 interpolated the bands from 412 irreducible k-points. The sums over the Fermi surface are at 300 K, without spin–orbit coupling. The plasma frequency is Drude's, unscreened. All electrons are taken to have one mean free path λ, which isn't calculated. Correlations that make electrons heavier are left out."], "values": {"plasma_frequency_eV": 3.36, "rms_fermi_velocity_1e5_m_per_s": 5.55, "resistivity_times_mean_free_path_1e-16_ohm_m2": 25.7, "lowest_plasma_frequency_eV": 3.07, "highest_plasma_frequency_eV": 3.5, "resistivity_times_mean_free_path_along_best_axis_1e-16_ohm_m2": 23.3, "resistivity_times_mean_free_path_along_worst_axis_1e-16_ohm_m2": 28.3}, "structure": {"cell": {"a": 8.807, "b": 12.289, "c": 4.262}, "sites": [["Y", "4g", 0.2657, 0, 0], ["Y", "4j", 0, 0.2628, 0.5], ["Al", "2c", 0.5, 0, 0.5], ["Te", "2d", 0, 0, 0.5], ["Te", "4e", 0.25, 0.25, 0]], "relaxed_in": "r²SCAN+rVV10", "starting_structure": "a calculated one from the Alexandria database"}, "ground_state": {"method": "r²SCAN+rVV10", "program": "dft", "energy_above_hull_meV_per_atom": 39, "magnetic_order": "none"}, "notes_on_the_results": {"notes": ["The plasma frequency is 3.50 eV along b, 3.48 along c and 3.07 along a, with a root mean square of 3.36. On their own k-mesh, these sums have 0.40 states per eV and atom at the Fermi level.", "The resistivity times λ is 23.3 × 10⁻¹⁶ Ω m² along c, 25.9 along b and 28.3 along a, with a harmonic mean of 25.7."]}, "run_times": {"this_property": ["r²SCAN+rVV10 single point with band energies, 5 runs (8 atoms, 224 k-points): from 7 s (bands at 65 k-points) to 12 s (bands at 320 k-points) on 16 vCPUs (AMD EPYC), summing to 49 s.", "BoltzTraP2, band interpolation and Boltzmann transport, 3 runs (8 atoms, 4 bands): from 4 s (65 irreducible k-points) to 4 s (412 irreducible k-points) on 4 vCPUs (AMD EPYC), summing to 12 s.", "Together these used 14 vCPU-minutes."]}}